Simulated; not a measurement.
{"property": "capture of carriers at a defect's level", "host": "β-Ga₂O₃", "formula": "Ga2O3", "space_group": "C2/m", "defect": "C on a site of O next to N on a site of O", "symbol": "C_O–N_O", "level": "(+2/+1)", "lies_on": "site 1 of O's 3 kinds (3 Ga at a mean 1.91 Å in the crystal) and site 1 of O's 3 kinds (3 Ga at a mean 1.91 Å in the crystal)", "series": ["Capture at the levels of C_O–N_O in β-Ga₂O₃", "Capture at the (+2/+1) level of C_O in β-Ga₂O₃, alone and with a neighbouring defect", "Capture at the (+2/+1) level of N_O in β-Ga₂O₃, alone and with a neighbouring defect"], "method": "Every value is calculated by DFT, and not measured, in our plane-wave PAW DFT code. Each is under its method's name: the screened hybrid HSE06; DD-r²SCAN, which is r²SCAN with a share of 1/ε∞ = 0.265 of unscreened exact exchange; the middle-range hybrid HISS; or plain r²SCAN, whose gap is too narrow. The cell has 170 sites, on r²SCAN's lattice, with one mean-value k-point and smooth cutoffs centred on 510 eV (HSE06 and HISS) and 540 eV (DD-r²SCAN and r²SCAN). Each charge's start came from a search of many sites, shapes and spins in r²SCAN and HSE06, on an earlier build. HSE06 relaxed those starts. To find two states that a downhill path joins, one charge's structure is then given the other charge and relaxed. Each method relaxed both states at those spins, and followed each along the line through the minima, with closed shells kept unpolarised. Lower electronic states were searched for at both minima's structures, and not at the other points. The points take a looser SCF tolerance than the default, which moved a test's energy by under 0.2 meV. Where the carrier leaves its orbital on the defect, the difference of the two curves is extended as a straight line. Levels have Kumagai and Oba's correction (Phys. Rev. B 89, 195205), and count from that method's own band edges. The ions beyond the cell are added, as a second vibration that a point charge displaces, to the relaxation energies, Huang–Rhys factors, light, barriers and cross-sections. Cross-sections follow Alkauskas, Yan and Van de Walle (Phys. Rev. B 90, 075202), on each method's anharmonic curves. All take HSE06's electron–phonon coupling with the bands within 26 meV of the edge, uncorrected for the cell's charge, and a point charge's Sommerfeld factor at HSE06's harmonic mean mass. That analysis is by our own code. There is no spin–orbit coupling, dispersion term, vibrational entropy or narrowing of the gap by vibrations.", "lab_check": {"result": "This kind missed most of the marks that were set before it was compared with measurements. Only its levels passed. The figures are HSE06's, mostly for Si, Ge and GaN, and no gate oxide or silicon nitride was checked.", "levels": "Passed in HSE06 and DD-r²SCAN, and missed in the other two. 55 of 57 were found, and missed by 0.13 eV on average (10% of the gap), and by up to 0.67. DD-r²SCAN's missed by 0.13, HISS's by 0.18 and r²SCAN's by 0.28. Differences within a host missed by 0.14 eV, which is 90% of their mean size, though those over 0.2 eV had the right sign in 93% of pairs. The only three in oxides (Ga₂O₃ and ZnO) were all about 0.4 eV too shallow (34 to 71% of their depth). HSE06's gaps of GaN and AlN are 8% too narrow, and the other hybrids' 5 to 16% too wide. Oxides' gaps may be further off.", "relaxation_energies": "Missed. 20 were too large by 0.17 eV on average (53% of the measured mean), as an offset and not a factor, and the other hybrids' were larger still. In GaN about 0.07 eV of that comes from how the measured ones are defined. Changes within a host were good to 28%, and those over 0.1 eV had the right sign in 96% of pairs. Ten phonon energies were 37% too low, largely as they leave out the ions beyond the cell.", "light": "Missed. All 16 energies were too low, by 0.45 eV on average (17%; DD-r²SCAN's missed by 12% and HISS's by 11%) and by up to 1.3 in ZnO, though changes over 0.2 eV within a host all had the right sign. Ten widths in GaN were within 11% on average, but their order was unreliable.", "cross_sections": "Missed badly. 30 of 44 got a value. The 16 that release under three times their relaxation energy were off by a median factor of 10, and by up to 10⁵. The other 14 were off by a median factor of about 6,000, and by up to 10¹⁰ or more, nearly all too low, as were all 7 at attractive centres.", "barriers": "Missed. The cross-sections' own had a value for only 11, which missed by 0.02 eV on average, or as much as their size. Of the 16 classical barriers on the curves, 8 were under 0.1 eV, and the rest were 0.12 to 2.3 eV. So a high barrier or a small cross-section here doesn't show that the real capture is slow."}, "known_error": "A random sample, of 69 levels of 25 defects, was repeated in HSE06 in a cell about twice as large, at one k-point. In gaps over 2 eV the levels moved by 0.3% of the gap on average, the relaxation energies by 1.5% of their mean and the barriers by 5% of theirs. In narrower gaps those were 1.3%, 7% and 27%, the last mostly in a few cases. Cross-sections typically moved under twofold, but at worst by over 10⁵ (in Ge). By the later, fuller set of those repeats, about one in nine distances between the minima, and one in seven Huang–Rhys factors, moved by 10% or more. Searching 26 crossings in all coordinates changed their barriers by about 20% of their mean, and lowered 5 by over 0.1 eV. In a small cell, VASP's HSE06 repeated 172 sums of the two relaxation energies to 0.3% of their mean in the wider gaps, and to 0.5% in the narrower. In one more it ended in another electronic state, and was 55% higher. A barrier that rests on an extended curve is rough. Searching 61 defects again, with three times the random moves, found a lower state at 7 of their 183 stable charges (4%).", "definitions": "Q is the mass-weighted distance along the straight line from the higher charge's minimum (x = 0) to the lower's (x = 1). A charge's relaxation energy is its energy at the other's structure above its own minimum. Its phonon energy is from the cell's curvature along Q about that minimum, and its Huang–Rhys factor counts the phonons in its relaxation. A barrier on the curves is the least classical energy at which the two states meet, with the carrier at its band's edge. Tunnelling or a crossing off the line can make a real activation energy far lower, and a repulsive centre's field adds to it. Marcus's is (released − λ)²/4λ, for the mean relaxation energy λ, where the two are within twofold. A capture is inverted if it releases more than the final charge's relaxation energy. Light's energies are vertical ones, between the level and that band's edge. They're given where they lie in the gap and both charges keep the carrier on the defect, and don't show that it glows. A width is at half height, for a Gaussian. It takes one vibration along the line for all those in the cell, and so is narrower than they would give wherever soft and stiff ones both take part. A cross-section is for direct capture by many phonons alone, into one final structure, and is the coefficient over √(3kT/m), with the density-of-states mass. It leaves out capture through excited or hydrogen-like states, other vibrations, Auger capture and light, so a real one can be far larger. The carrier is taken to be in its band, though many oxides trap holes by themselves. A host's atom between the sites, with an empty site beside it, has sometimes just swung aside by about 1 Å, with its bonds whole. A small v is a vacancy.", "notes_with_values_in_HSE06_unless_they_name_another_method": ["In this host HSE06 traps a hole with no defect, about 0.24 eV from its band's edge. So a defect binds one only by as much as its level is deeper than that."], "band_gap_eV": {"HSE06": 4.21, "DD-r²SCAN": 5.54, "HISS": 5.39, "r²SCAN": 3.02}, "level_above_valence_band_eV": {"HSE06": 2.43, "DD-r²SCAN": 3.23, "HISS": 3.09, "r²SCAN": 1.61}, "distance_between_the_minima_u½Å": {"HSE06": 2.42, "DD-r²SCAN": 2.55, "HISS": 2.66, "r²SCAN": 2.29}, "longest_move_of_an_atom_Å": {"HSE06": 0.16, "DD-r²SCAN": 0.18, "HISS": 0.19, "r²SCAN": 0.15}, "part_of_each_relaxation_energy_from_ions_beyond_the_cell_eV": 0.3, "states": [{"charge": 2, "net_spin_μB": 1, "structure_in_HSE06": "One C lies between the sites, with 1 N at 1.23 Å, 2 Ga at 2.04 to 2.31 Å and 1 O at 2.63 Å. One N lies 0.88 Å from a 3-fold site of O, with 1 C at 1.23 Å and 2 Ga at 1.97 to 2.23 Å. A 3-fold site of O is empty, 1.09 Å from the C and 2.25 Å from the N. Those two atoms are 1.23 Å apart.", "relaxation_energy_eV": {"HSE06": 1.16, "DD-r²SCAN": 1.25, "HISS": 1.3, "r²SCAN": 1.05}, "phonon_energy_meV": {"HSE06": 34, "DD-r²SCAN": 34, "HISS": 33, "r²SCAN": 34}, "Huang_Rhys_factor": {"HSE06": 29.0, "DD-r²SCAN": 32.0, "HISS": 34.0, "r²SCAN": 26.0}}, {"charge": 1, "net_spin_μB": 0, "structure_in_HSE06": "One C lies 0.99 Å from a 3-fold site of O, with 1 N at 1.29 Å and 2 Ga at 1.96 to 2.06 Å. One N lies 0.93 Å from a 3-fold site of O, with 1 C at 1.29 Å and 2 Ga at 1.92 to 2.08 Å. Those two atoms are 1.29 Å apart.", "relaxation_energy_eV": {"HSE06": 1.24, "DD-r²SCAN": 1.34, "HISS": 1.4, "r²SCAN": 1.13}, "phonon_energy_meV": {"HSE06": 39, "DD-r²SCAN": 39, "HISS": 39, "r²SCAN": 39}, "Huang_Rhys_factor": {"HSE06": 28.0, "DD-r²SCAN": 30.0, "HISS": 32.0, "r²SCAN": 25.0}}], "electron_capture": {"reaction": "C_O–N_O(+2) + e⁻ → C_O–N_O(+1)", "centre": "attractive", "energy_released_eV": {"HSE06": 1.78, "DD-r²SCAN": 2.31, "HISS": 2.3, "r²SCAN": 1.42}, "barrier_rests_on_an_extended_curve_in": "r²SCAN", "barrier_on_the_curves_eV": {"HSE06": 0.06, "r²SCAN": 0.02}, "Marcus's_barrier_eV": {"HSE06": 0.07, "DD-r²SCAN": 0.2, "HISS": 0.17, "r²SCAN": 0.02}, "emitted_light_eV": {"HSE06": 0.54, "DD-r²SCAN": 0.97, "HISS": 0.9, "r²SCAN": 0.28}, "its_width_at_0_K_eV": {"DD-r²SCAN": 0.57, "HISS": 0.58}, "absorbed_light_that_frees_the_carrier_eV": {"HSE06": 2.94, "DD-r²SCAN": 3.56, "HISS": 3.6, "r²SCAN": 2.47}, "direct_multiphonon_cross_section_at_300_K_cm²": {"HSE06": 2.4e-14, "DD-r²SCAN": 1.2e-15, "HISS": 2.9e-15, "r²SCAN": 6.5e-14}, "its_range_among_the_hybrids_in_decades": 1.3, "in_HSE06": {"coupling_eV_per_u½Å": 0.032, "coupling_taken_at": "C_O–N_O(+1)", "Sommerfeld_factor_at_300_K": 15.0, "coefficient_at_300_K_cm³_per_s": 5.4e-07, "cross_section_cm²": {"150 K": 3.1e-14, "450 K": 2.2e-14}, "its_activation_energy_near_300_K_eV": -0.01}}, "hole_capture": {"reaction": "C_O–N_O(+1) + h⁺ → C_O–N_O(+2)", "centre": "repulsive", "energy_released_eV": {"HSE06": 2.43, "DD-r²SCAN": 3.23, "HISS": 3.09, "r²SCAN": 1.61}, "barrier_on_the_curves_eV": {"r²SCAN": 0.09}, "Marcus's_barrier_eV": {"HSE06": 0.31, "DD-r²SCAN": 0.73, "HISS": 0.56, "r²SCAN": 0.06}, "emitted_light_eV": {"HSE06": 1.27, "DD-r²SCAN": 1.99, "HISS": 1.79, "r²SCAN": 0.56}, "its_width_at_0_K_eV": {"HSE06": 0.54, "DD-r²SCAN": 0.56, "HISS": 0.56}, "absorbed_light_that_frees_the_carrier_eV": {"HSE06": 3.67, "DD-r²SCAN": 4.57, "HISS": 4.49, "r²SCAN": 2.74}, "doubts_on_the_cross_section": "A point charge overstates the repulsion of so heavy or weakly screened a carrier.", "direct_multiphonon_cross_section_at_300_K_cm²": {"HSE06": "under 1e-24", "DD-r²SCAN": "under 1e-24", "HISS": "under 1e-24", "r²SCAN": 8.4e-22}, "in_HSE06": {"coupling_eV_per_u½Å": 0.0043, "coupling_taken_at": "C_O–N_O(+2)", "Sommerfeld_factor_at_300_K": 1.4e-05}}, "agreement_between_methods": {"the_level_lies": {"in the gap's upper half": "HSE06, DD-r²SCAN, HISS and r²SCAN"}, "the_lower_barrier_on_the_curves_is": {"the electron's": "HSE06, DD-r²SCAN, HISS and r²SCAN"}, "the_electron's_capture_is": {"inverted": "HSE06, DD-r²SCAN, HISS and r²SCAN"}, "the_hole's_capture_is": {"inverted": "HSE06, DD-r²SCAN, HISS and r²SCAN"}, "range_of_λ_among_the_hybrids_as_percent_of_its_mean": 12}, "atoms_in_HSE06": {"orbital_that_takes_the_carrier": "By Löwdin's projections at x = 0.5 and one k-point, which can make like atoms differ, it has 34% on C1 (mostly p), 16% on N1 (mostly p), 9% on Ga3 (mostly p) and 9% on Ga2 (mostly p), and 1% on the half of the atoms that is furthest from the defect.", "bonds_and_near_distances_that_change_most_Å_from_+2_to_+1": ["Ga3–C1 2.310 → 2.062", "Ga5–N1 2.230 → 2.076", "Ga3–O1 2.060 → 2.147", "Ga3–O2 1.954 → 2.041", "O3–Ga5 1.966 → 2.045", "Ga2–C1 2.040 → 1.962"], "columns": "atom | place at x = 0, in Å from the defect's middle | move to x = 1, in Å | moments at x = 0 and 1, in μB | Bader charges likewise", "nearest_atoms": ["C1 | -0.14 -0.09 -0.07 | -0.09 0.01 0.06 | 0.34 0.00 | 0.34 -0.02", "N1 | 1.00 -0.45 -0.35 | -0.02 0.06 0.01 | 0.17 0.00 | -1.50 -1.47", "Ga1 | 2.07 -0.94 1.23 | -0.03 0.01 -0.07 | 0.05 0.00 | 1.94 1.90", "Ga2 | -1.37 0.51 -1.58 | 0.03 0.01 0.08 | 0.10 0.00 | 1.85 1.76", "Ga3 | -1.22 -1.10 1.70 | 0.09 0.06 -0.13 | 0.09 0.00 | 1.97 1.88", "Ga4 | -1.27 2.22 1.80 | 0.01 -0.01 0.01 | 0.01 0.00 | 2.01 2.01", "Ga5 | 1.89 0.67 -2.06 | -0.08 -0.04 0.11 | 0.04 0.00 | 2.02 1.99", "O1 | -1.39 0.55 2.91 | 0.02 0.03 0.04 | 0.01 0.00 | -1.34 -1.34", "O2 | -1.39 -2.52 3.04 | 0.02 0.02 -0.05 | 0.00 0.00 | -1.35 -1.34", "O3 | 2.07 2.09 -3.42 | -0.01 -0.01 0.04 | 0.00 0.00 | -1.35 -1.35"]}, "curves_in_HSE06": {"columns": "x | Q in u½Å | the cell's energy in eV above its own minimum, of C_O–N_O(+2) | of C_O–N_O(+1). Brackets mark a point that the curve leaves out, as one charge's electrons are changing their state there or before it, and a dash one that wasn't obtained.", "points": ["-1.86 | -4.51 | 2.288 | –", "-1.34 | -3.24 | 1.386 | (3.492)", "-0.86 | -2.09 | 0.592 | (2.711)", "-0.41 | -0.99 | 0.135 | 1.765", "0.00 | 0.00 | 0.000 | 0.942", "0.25 | 0.60 | 0.052 | 0.546", "0.50 | 1.21 | 0.210 | 0.250", "0.75 | 1.81 | 0.479 | 0.064", "1.00 | 2.42 | 0.864 | 0.000", "1.37 | 3.32 | 1.663 | 0.154", "1.73 | 4.18 | 2.699 | 0.619", "2.08 | 5.03 | 3.977 | 1.422", "2.42 | 5.87 | (5.340) | 2.628"]}, "host_crystal": {"primitive_cell_Å": ["0.0000 3.0398 0.0000", "-1.3888 0.0000 5.6410", "6.1283 -1.5199 0.0022"], "supercell_matrix": [[-2, -2, -1], [-4, 1, 0], [1, -1, -2]], "nearest_image_Å": 12.6, "means_over_directions_in_r²SCAN": {"optical_permittivity": 3.78, "static_permittivity": 11.0, "mean_longitudinal_optical_phonon_meV": 80}, "masses_of_one_band_and_valley_in_HSE06": {"electron": {"density_of_states": 0.27, "harmonic_mean": 0.27}, "hole": {"density_of_states": 3.7, "harmonic_mean": 3.6}}}, "notes_on_the_results": {"notes_with_values_in_HSE06_unless_they_name_another_method": ["In C_O–N_O(+2), C has left its site."]}, "run_times": ["HSE06 relaxation and search for lower electronic states in our DFT code, 3 runs (170 atoms): 21 to 28 s each on one H100.", "HSE06 in our DFT code: both charges' relaxations, the points of both curves, and the searches for lower electronic states (170 atoms): 257 s on one H100.", "HSE06 relaxation of the perfect supercell, and band edges in the primitive cell, in our DFT code (170 atoms): 19 s on one H200.", "HSE06 electron–phonon couplings with the band edges in our DFT code (170 atoms): 197 s on one H100.", "DD-r²SCAN in our DFT code: both charges' relaxations, the points of both curves, and the searches for lower electronic states (170 atoms): 273 s on one H100.", "DD-r²SCAN relaxation of the perfect supercell, and band edges in the primitive cell, in our DFT code (170 atoms): 17 s on one H200.", "HISS in our DFT code: both charges' relaxations, the points of both curves, and the searches for lower electronic states (170 atoms): 251 s on one H100.", "HISS relaxation of the perfect supercell, and band edges in the primitive cell, in our DFT code (170 atoms): 51 s on one H200.", "r²SCAN in our DFT code: both charges' relaxations, the points of both curves, and the searches for lower electronic states (170 atoms): 996 s on 32 vCPUs (AMD EPYC 9755).", "r²SCAN relaxation of the perfect supercell, and band edges in the primitive cell, in our DFT code (170 atoms): 20 s on 32 vCPUs (AMD EPYC)."]}